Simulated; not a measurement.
{"formula": "Bi2InNbO7", "space_group": "Imma", "property": "large polarons", "method": {"name": "r²SCAN, by Fröhlich's model and Feynman's solution of it, from the band masses, the Born charges and the vibrations at Γ", "program": "dft", "known_error": "In our tests on six simple semiconductors and halides, the electrons' coupling lay within 20% of the value that follows from measurements in five (listed by Devreese, arXiv:cond-mat/0004497) and was half of it in CuCl (whose measured phonon we took from memory), and holes, edges of d or f bands and compounds of Pb, Bi or Po weren't tested."}, "notes": ["The values leave out spin–orbit coupling.", "The remaining notes are on the crystal's structure and ground state.", "The gap of an oxide of Zn, Cd, In or tetravalent Sn in r²SCAN is often half the real one.", "With spin–orbit coupling a gap in r²SCAN is usually too narrow, so it needn't be nearer the real one than the gap without."], "caution": "Some of these results are doubtful; see the notes after them.", "structure": {"cell": {"a": 7.479, "b": 7.578, "c": 10.682}, "sites": [["Bi", "4a", 0, 0, 0], ["Bi", "4c", 0.25, 0.25, 0.25], ["In", "4d", 0.25, 0.25, 0.75], ["Nb", "4b", 0, 0, 0.5], ["O", "4e", 0, 0.25, 0.1295], ["O", "4e", 0, 0.25, 0.4518], ["O", "4e", 0, 0.25, 0.8492], ["O", "16j", 0.1955, 0.0259, 0.6256]], "relaxed_in": "r²SCAN", "starting_structure": "a calculated one from the Materials Project"}, "values": {"electron_frohlich_coupling": null, "electron_polaron_binding_meV": null, "electron_polaron_mass_m_e": null, "hole_frohlich_coupling": null, "hole_polaron_binding_meV": null, "hole_polaron_mass_m_e": null, "mean_longitudinal_polar_phonon_meV": null}, "ground_state": {"method": "r²SCAN", "program": "dft", "energy_above_hull_meV_per_atom": 58, "magnetic_order": "none"}, "notes_on_the_results": {"notes": ["A vibration at Γ is imaginary, at 157i cm⁻¹, so the crystal would distort. That vibration's kinetic energy is 56% O and 33% Bi. The model can't be solved with that vibration. ε∞, which doesn't depend on the vibrations, is 6.36."]}, "run_times": {"this_property": ["r²SCAN DFPT Γ-point phonons, permittivity and Born charges with their ground state (22 atoms, 48 k-points, further k-points of its own for the field's response): 53 s on 16 vCPUs (AMD EPYC).", "r²SCAN single point with band energies (22 atoms, 3×3×3 k-mesh, bands at 56 k-points): 23 s on 16 vCPUs (Intel Xeon).", "r²SCAN single point with band energies, 3 runs (22 atoms, 3×3×3 k-mesh): from 22 s (bands at 15 k-points) to 25 s (bands at 20 k-points) on 4 vCPUs (Intel Xeon), summing to 70 s.", "Together these used 25 vCPU-minutes."]}}